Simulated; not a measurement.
{"film": "amorphous In–Zn oxide (In:Zn = 1:3)", "defect": "one added H", "method": "Plane-wave PAW DFT in VASP 6.6.1, with the potentials In_d, Ga_d_GW, Zn, O and H, at 450 eV, in a periodic amorphous cell of about 72 metal atoms, made self-consistent at the one k-point (¼, ¼, ¼). Each run begins with a rough one in PBEsol, which in a charged cell gives a BRMIX warning, as it starts from neutral atoms. Every run is a single point at a structure that r²SCAN relaxed in our DFT code, in a cell that a learned potential had quenched. A defect's structure is a minimum from a search about one site. It needn't be the lowest there, nor its charge the stable one. The cell has one defect for about 100 O, and a uniform background cancels any charge. Its O are matched to the perfect film's by the least movement, which also names any vacant site, and a distance from the defect is from the nearest of that site and its H. r²SCAN and LAK are meta-GGAs, and HSE06 is a screened hybrid. A shift is a core electron's binding energy, as XPS sees it, less its element's mean in the perfect cell. An initial-state shift has no hole, and is that of the depth of r²SCAN's 1s level, for the metals too. A shift with the hole comes from the cost in total energy of taking an electron from one atom's O 1s, In 3d, Ga 2p or Zn 2p shell and out of the cell, while the valence electrons relax, without spin, and the atoms and the other core electrons are held. That cost less the 1s level's depth is set against its mean over eight O, or two atoms of that metal, drawn at random from the perfect cell, and the difference is added to the initial-state shift. A defect's cell is aligned with the perfect one on the levels of the half of the atoms that lie furthest from the defect. The atoms described are any hydroxyl's O, the nearest metal to any H on metal and, where electrons are trapped, the nearby metal or pair of metals whose spheres gain most s electrons in r²SCAN. Beside an H, those must also match the metals that hold the electrons in our DFT code. If that leaves no O or no metal, the most changed one is added, which is that within 4 Å whose 1s level the defect moves most, up or down. In, Ga and Zn count as bonded to O within 2.65, 2.35 and 2.5 Å, and to H within 2.45, 2.2 and 2.25, and H to O within 1.3.", "film's_making": "The film is modelled by 7 cubic, periodic and stoichiometric cells of 153 atoms, with no surface and no hydrogen of their own. A learned potential cooled each from a melt, at 30 K/ps from 1,900 to 700 K, at no pressure. Most compositions were cooled more slowly, but those like this one then tend to crystallise. 3 more of this film's cells were dropped for beginning to crystallise. r²SCAN relaxed the cells to zero pressure, though a cube keeps a shear stress of about 1 GPa, and aged them: it put a vacancy (neutral, and +2) or a proton at each O, or a hydride beside each metal atom, relaxed, undid that and relaxed again, and kept any form that was over 0.04 eV lower with no O–O or metal–metal bond. A wider search can still find lower ones. A sputtered or ALD film isn't made so, and its structure may differ.", "known_errors": "An initial-state shift can have the wrong sign beside a defect: in our first 450 or so defects, r²SCAN's hole added 0.4 to 1.0 eV at a hydroxyl, and took 0.3 to 1.0 eV from a metal with trapped electrons, 0.2 ± 0.1 from a hydride's metal and 0.1 ± 0.2 from an O beside a vacancy. Beside a charged defect that was alone, with no free carriers, the shifts would be roughly 0.2 eV higher for each positive charge and lower for each negative one, which can be 100% of them, and that isn't added. The few drawn atoms leave the zero of the shifts with a hole unsure by about 0.04 eV, or 8% of a shift of 0.5 eV. In five defects' cells, a cutoff of 600 eV or four k-points moved r²SCAN's shifts by at most 0.01 eV, or 2% of their mean size. Between gases, such shifts were within about 5% of those of PySCF with all electrons, though each metal had only two or three gases. No larger cell was tried, and no second code has repeated a film.", "lab_check": "Against hydroxyls' measured O 1s shifts in eight crystalline hydroxides and oxyhydroxides, r²SCAN's were 14% (0.16 eV) off on average, mostly too small, which passes our bar of 25%. LAK's and HSE06's were 12% off. In amorphous InGaZnO₄, ZnGa₂O₄ and ZnAl₂O₄, seven separations of O 1s from a metal's line, less the same in that metal's own oxide, were 92% (0.23 eV) off in r²SCAN, which misses that bar, though the sources themselves scatter by 0.1 to 0.3 eV. The shifts of metal–metal bonds in GaSe and InSe had the right sign and were 33% too small, but are too few for a test. No shift at a vacancy or a hydride was checked.", "series": "XPS shifts: added H atoms in amorphous In–Zn oxide (In:Zn = 1:3)", "cell": {"name": "cell 7, site 93", "atoms_with_no_defect": "In18 Zn54 O81", "side_Å": 12.42, "film's_density_g/cm³": 6.03}, "charge": "−1", "hydrogen_is": "H on metal", "atoms_within_4_Å_of_the_defect_or_described_below,_by_their_numbers_in_this_cell,_xyz_in_Å": "H 153: 0.00 0.00 0.00; Zn 25: 0.79 -0.52 1.27; In 12: -0.61 -0.23 -1.83; Zn 19: -1.53 1.86 0.08; O 135: -0.48 1.93 -1.59; O 93: -2.64 -0.07 -1.09; O 125: 0.03 2.61 1.20; O 124: -0.62 -2.46 -1.36; O 147: 2.74 -0.11 1.14; O 97: 1.41 -0.99 -2.50; O 113: -0.04 -0.47 3.02; O 91: 0.85 -2.54 1.50; Zn 38: -1.87 -0.09 2.47; O 109: -2.13 -1.77 1.43; Zn 47: 0.70 3.28 -0.47; Zn 21: 3.15 1.30 -0.31; O 132: -2.46 1.66 1.79; Zn 28: 1.25 -2.84 -1.69; In 9: -0.98 -3.40 0.55; Zn 52: 3.20 -1.03 -1.86; O 94: 2.41 2.75 -1.29", "about_this_form": ["This form came from a search for H on metal, which usually isn't the lowest at this charge: in r²SCAN a hydroxyl beside a metal–metal bond is often lower."], "atoms": [{"line": "O 1s of atom 135", "is": "the most changed O within 4 Å", "neighbours_(and_how_many_O_each_metal_has)": "Zn at 1.97 Å (4 O), Zn at 2.11 Å (4 O), In at 2.18 Å (5 O), In at 2.26 Å (6 O)", "from_the_defect_Å": 2.54, "in_the_perfect_film": "Zn at 1.92 Å (4 O), Zn at 1.92 Å (4 O), In at 2.05 Å (5 O)", "moved_from_there_Å": 2.01, "initial-state_shift_in_r²SCAN_eV": -0.63, "of_which_the_change_from_the_perfect_film_eV": -0.39, "shift_with_the_hole_eV": {"r²SCAN": -0.77, "LAK": -0.79, "HSE06": -0.82}}, {"line": "Zn 2p of atom 25", "is": "the nearest metal to an H on metal", "neighbours": "O at 1.94, 2.00 and 2.04 Å; H at 1.58 Å; nearest metal Zn at 2.95 Å", "from_the_defect_Å": 1.58, "in_the_perfect_film": "O at 1.92, 1.97, 2.02 and 2.04 Å; nearest metal Zn at 2.95 Å", "moved_from_there_Å": 0.08, "initial-state_shift_in_r²SCAN_eV": 0.42, "of_which_the_change_from_the_perfect_film_eV": 0.59, "shift_with_the_hole_eV": {"r²SCAN": 0.11, "LAK": 0.04, "HSE06": 0.09}}], "other_atoms_within_4_Å": {"columns": "the atom (and its neighbours), its distance from the defect in Å, its initial-state shift in r²SCAN, and the change in that from the perfect film, in eV", "rows": ["In 12 (5 O and 1 H, was 5 O) 1.95 -0.19 0.15", "Zn 19 (4 O) 2.41 0.03 0.13", "O 93 (In2Zn, was In2Zn2) 2.85 -0.21 0.01", "O 125 (Zn4) 2.87 -0.65 -0.06", "O 124 (In3Zn) 2.88 0.04 -0.02", "O 147 (InZn3) 2.97 0.45 0.16", "O 97 (InZn3) 3.04 -0.03 0.02", "O 113 (Zn4) 3.06 0.05 0.09", "O 91 (In2Zn2) 3.07 -0.03 0.03", "Zn 38 (4 O) 3.10 -0.16 0.04", "O 109 (InZn3) 3.12 -0.20 0.02", "Zn 47 (4 O) 3.38 -0.29 -0.41", "Zn 21 (4 O) 3.42 0.69 0.15", "O 132 (Zn4) 3.46 0.15 0.16", "Zn 28 (4 O) 3.54 0.26 0.08", "In 9 (6 O) 3.59 0.38 0.07", "Zn 52 (3 O) 3.85 0.97 0.06", "O 94 (InZn3) 3.88 0.44 -0.01"]}, "initial-state_shifts_in_r²SCAN_of_the_cell's_81_O": {"mean_change_from_the_perfect_film_of_the_11_within_4_Å_eV": 0.0, "greatest_eV": {"here": 0.61, "at_the_same_sites_in_the_perfect_film": 0.6}, "number_over_+0.8_eV": {"here": 0, "at_the_same_sites_in_the_perfect_film": 0}}, "rough_addition_to_the_shifts_beside_the_defect_if_it_were_alone,_with_no_background_or_free_carriers,_as_a_point_charge_in_the_film's_calculated_static_permittivity_eV": -0.2, "mean_seconds_for_one_hole_on_16_vCPUs,_with_the_last_two_starting_from_r²SCAN's_orbitals": {"the start in PBEsol": 137, "r²SCAN": 218, "LAK": 383, "HSE06": 1496}, "run_times": ["r²SCAN ground state, with core levels and field gradients, in VASP, 2 runs (153 to 154 atoms): 355 to 873 s each on 16 vCPUs (AMD EPYC, Intel Xeon).", "single points with a core hole in r²SCAN, then LAK, then HSE06, in VASP, 2 runs (154 atoms): 1,898 to 2,571 s each on 16 vCPUs (AMD EPYC, Intel Xeon).", "LAK ground state, with core levels and field gradients, in VASP (154 atoms): 609 s on 16 vCPUs (AMD EPYC).", "HSE06 ground state, with core levels and field gradients, in VASP (154 atoms): 2,759 s on 16 vCPUs (AMD EPYC)."]}